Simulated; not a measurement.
{"formula": "K3PaSn2Te6", "space_group": "C2/m", "property": "refractive index and optical absorption", "method": {"name": "r²SCAN+rVV10 by independent particles, moved to HSE06's gap, without excitons, local fields, phonons or spin–orbit coupling", "program": "dft", "known_error": "In our tests on 54 crystals with direct gaps over 1.2 eV, it missed the refractive index measured below the gap by 3% on average, while Abbe numbers were about a quarter too high, and absorption near the edge was often only half the measured."}, "notes": ["If p, d or f levels of Pa and Te form a band edge, spin–orbit coupling mixes them, which can brighten a weak or forbidden transition, though not one that parity forbids, and can shrink the spread between polarisations. r²SCAN+rVV10 misplaces the f levels of Pa, so the transitions from or to them are unreliable.", "The onsets share the error of HSE06's gap. In our three tests on gaps that end in an empty f level, HSE06 without spin–orbit coupling lay 0 to 1.1 eV above the measured optical gap.", "Coordinates of k are in the reciprocal axes of the conventional cell.", "The remaining notes are on the crystal's structure and ground state.", "Few compounds of Pa have been made, so a missing competing phase is likelier than usual.", "Without spin–orbit coupling, a narrow gap in r²SCAN+rVV10 of a compound of Sb, Te, Hg or Tl can be too wide as well as too narrow.", "With spin–orbit coupling a gap in r²SCAN+rVV10 is usually too narrow, so it needn't be nearer the real one than the gap without."], "caution": "Some of these results are doubtful; see the notes after them.", "values": {"refractive_index_at_long_wavelengths": 2.88, "electronic_permittivity": 8.29, "refractive_index_at_589_nm": 3.68, "refractive_index_at_589_nm_by_polarisation": {"perpendicular to the ab plane": 2.79, "along a": 4.03, "along b": 4.07}, "birefringence_at_long_wavelengths": 0.503, "birefringence_at_589_nm": 1.281, "abbe_number": null, "onset_of_direct_absorption_at_1_per_μm_eV": 1.91, "onset_above_band_gap_eV": 0.34, "onset_of_direct_absorption_at_10_per_μm_eV": 2.14, "direct_absorption_at_589_nm_per_μm": 8.3, "efficiency_of_an_ideal_solar_cell_0.5_μm_thick_by_direct_absorption_percent": 20.7}, "structure": {"cell": {"a": 7.943, "b": 13.75, "c": 8.351, "beta": 108.44}, "sites": [["K", "2a", 0, 0, 0], ["K", "4g", 0, 0.3265, 0], ["Pa", "2d", 0, 0.5, 0.5], ["Sn", "4h", 0, 0.1653, 0.5], ["Te", "4i", 0.2532, 0, 0.711], ["Te", "8j", 0.2283, 0.3409, 0.7086]], "relaxed_in": "r²SCAN+rVV10", "starting_structure": "a calculated one from the Alexandria database"}, "ground_state": {"method": "r²SCAN+rVV10", "program": "dft", "energy_above_hull_meV_per_atom": 0, "magnetic_order": "none"}, "notes_on_the_results": {"notes": ["Every transition is moved up by 0.68 eV, which makes the least direct gap 1.63 eV, as in HSE06. The band gap in HSE06 is 1.57 eV, and without phonons nothing is absorbed between the two.", "The transition across r²SCAN+rVV10's least direct gap, at the zone-boundary point k = (0, 0, 0.5), is forbidden or nearly so: its Kane energy 2|p|²/m is under 0.01 eV. The first transition at that point whose mean Kane energy is 1 eV or more lies 1.63 eV higher.", "Some polarisation reaches 1 per μm at 1.89 eV, and at 2.19 eV all of them do, a spread of 0.30 eV. The first polarisation lies along a and the last perpendicular to the ab plane, 87° apart.", "Up to 9 eV, the mean ε₂, smoothed by 0.1 eV, has peaks of 14 at 3.1 eV, 13 at 4.6 eV and 6.5 at 6.5 eV.", "Light of 589 nm lies above the direct gap, so the index there is the real part of a complex one, which we haven't tested and which can change fast with the wavelength. The mean index rises by 0.2290 from 656 to 486 nm, for an Abbe number of 11.7, which doesn't count, since the crystal absorbs at or near those wavelengths.", "Sunlight (AM1.5G) offers 26.5 mA/cm² above the band gap of 1.57 eV, of which a film 500 nm thick on a mirror, with no reflection at its front, absorbs 17.8 by direct transitions. With only the radiative loss of a perfect absorber with that gap, a film's efficiency would be 20.7%.", "Spin–orbit coupling, which is left out, narrows the least direct gap by 0.16 eV, and may move the onsets by as much. The absorption at 589 nm could then be much stronger."]}, "run_times": {"this_property": ["HSE06 single point with band energies (12 atoms, 36 k-points, bands at 4 k-points): 99 s on 32 vCPUs (AMD EPYC).", "r²SCAN+rVV10 single point with independent-particle optics (12 atoms, 84 k-points, 168 bands, k·p interpolation between the k-points): 38 s on 16 vCPUs (Intel Xeon).", "r²SCAN+rVV10 single point with independent-particle optics (12 atoms, 84 k-points, 1 k-point for the optics, 33 empty bands): 27 s on 16 vCPUs (Intel Xeon).", "Together these used 70 vCPU-minutes."]}}